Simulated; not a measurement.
{"formula": "Cs2PtHg", "space_group": "P-3m1", "property": "electric field gradients and quadrupole couplings", "method": {"name": "r²SCAN", "program": "dft", "known_error": "These runs use's own PAW data, which differ from the ground state's."}, "notes": ["The gradients are for atoms at rest. Vzz is the tensor's principal value of largest size. A coupling is the size of eQVzz/h, for the isotope's tabulated quadrupole moment Q (Stone, IAEA, INDC(NDS)-0833, 2021).", "Spin–orbit coupling is left out, which can move the gradients at and beside Pt and Hg. In our tests it moved some heavy elements' by next to nothing, and Bi's in Bi₂Se₃ by over half.", "We haven't compared a gradient at Pt and Hg with measurement, so the known error doesn't cover it."], "caution": "Some of these results are doubtful; see the notes after them.", "values": {"sites": {"Cs": {"Vzz_1e21_V_per_m2": 7.31, "asymmetry": 0.0, "isotope": "133Cs", "quadrupole_coupling_size_MHz": 0.606, "highest_NQR_line_MHz": 0.13}, "Pt": {"Vzz_1e21_V_per_m2": -26.6, "asymmetry": 0.0}, "Hg": {"Vzz_1e21_V_per_m2": -66.1, "asymmetry": 0.0, "Vzz_axis": "along c (towards a neighbouring Pt)", "isotope": "201Hg", "quadrupole_coupling_size_MHz": 619, "highest_NQR_line_MHz": 309}}}, "structure": {"cell": {"a": 5.965, "c": 5.315}, "sites": [["Cs", "2d", "1/3", "2/3", 0.1904], ["Pt", "1a", 0, 0, 0], ["Hg", "1b", 0, 0, 0.5]], "relaxed_in": "r²SCAN", "starting_structure": "a calculated one from the Alexandria database"}, "ground_state": {"method": "r²SCAN", "program": "dft", "energy_above_hull_meV_per_atom": 0, "magnetic_order": "none"}, "notes_on_the_results": {"notes": ["The gradient at Pt is what is left of large parts that cancel.", "At Cs and Pt, a coarser mesh of k-points may change the gradient by up to a quarter, or by 0.04 × 10²¹ V/m² where it is small."]}, "run_times": {"this_property": ["r²SCAN single point with electric field gradients (4 atoms, 7,623 k-points): 71 s on 4 vCPUs (Intel Xeon).", "r²SCAN single point with electric field gradients on a coarser k-mesh as a check (4 atoms, 3,087 k-points): 42 s on 4 vCPUs (Intel Xeon).", "Together these used 7.5 vCPU-minutes."]}}